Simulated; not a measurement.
{"material": "amorphous Ti₀.₈Pr₀.₂O₁.₉ on GaN", "family": "amorphous insulators on GaN and silicon carbide", "design": {"channel": "GaN", "host": "Ti", "guest": "Pr", "share": 0.2, "nitrogen": 0}, "what": "one periodic stack of amorphous Ti₀.₈Pr₀.₂O₁.₉ and GaN(0001), with two interfaces", "formula": "Ga120Pr8Ti32H18N120O85", "method": "Quenched from the melt with the learned potential PET-MAD, and partly relaxed in r²SCAN (our DFT code) with the channel's inner planes held. The barriers use this stack's line-up, HSE06 edges for the channel, and dielectric-dependent PBE0 edges for the vibrating glass. The channel is two mirrored halves, whose backs are capped with hydrogen and face each other across a gap.", "check_against_measurements": {"summary": "Barriers for holes were compared with 18 photoemission values from three groups, mostly of simple oxides on GaN. A change of insulator within one group's values was 0.63 eV off, against 1.03 eV for predicting no change, but among the metal oxides alone it was hardly better than predicting no change. Barriers for electrons failed the same check (1.6 eV off, no better than no change), and oxynitrides, the interface's own dipole and the other properties are unchecked.", "properties": {"barrier for holes": {"bar": "missed, with an error in a change of 0.63 eV, where 0.5 was allowed and predicting no change gives 1.03", "least_change_taken_as_resolved": "0.65 eV"}}, "failed": {"barrier for electrons": "an error in a change of 1.63 eV, against a bar of 0.50 and 1.60 for predicting no change"}}, "known_limit": "Against 12 measured cases on GaN and SiC, ten of this method's conduction edges were within about 0.8 eV, as often high as low. MgO's was about 3 eV too low, and that of an oxide of Al and Ti 1.5 eV too high. So a change in the barrier for electrons between insulators was no better than predicting none. Where our DFT code holds a lanthanide's 4f shell in the core, it uses pslibrary's PAW files with an added f projector. That projector was set by agreement with VASP, so a repeat in VASP isn't wholly independent.", "caveats": ["The learned potential treated Pr as La. DFT has Pr with its 4f shell in the core, so the edges leave out any 4f levels.", "By our own rule, a cell is partly crystallised if its cations' strongest Bragg peak is over half a perfect crystal's. Glassy ones have 0.15 to 0.4 of it, and some lie between.", "The hybrid's gaps of these glasses can miss those of real films by about 2 eV either way. Silica's is 9.9 eV against a measured 8.9 (Afanas'ev and Stesmans, 2000), and MgO's barriers on GaN are 2.3 eV for holes and 0.1 for electrons, against a measured 1.2 and 2.8 (Supardan and colleagues, 2019)."], "against_photoemission": "This very pair wasn't compared. In the check's TiO₂ on GaN, the insulator's conduction edge over the channel's valence edge is 0.53 eV above one group's measured value, and the barrier for holes is 0.34 eV above one group's measured value. This design may miss by another amount.", "quench_ps": 14.1, "partly_crystallised": false, "strongest_bragg_peak_of_the_cations": 0.248, "barriers_ev": {"electrons": 0.719, "holes": 0.818}, "r2scan_gap_at_one_k_point_ev": 2.337, "largest_force_left_ev_angstrom": 0.848, "structure_from_learned_potential": {"lattice_angstrom": [[9.567, 5.524, 0.0], [-9.567, 5.524, 0.0], [0.0, 0.0, 46.696]], "sites_fractional": [["Ga", 0.9919, 0.4954, 0.6009], ["Ga", 0.1623, 0.8363, 0.6026], ["Ga", 0.9992, 0.007, 0.5999], ["Ga", 0.1648, 0.3353, 0.6], ["Ga", 0.331, 0.6677, 0.6029], ["Ga", 0.3348, 0.1715, 0.5992], ["Ga", 0.5003, 0.5098, 0.599], ["Ga", 0.6651, 0.839, 0.6006], ["Ga", 0.4959, 0.0027, 0.6018], ["Ga", 0.6633, 0.3385, 0.5973], ["Ga", 0.8362, 0.6762, 0.6018], ["Ga", 0.8275, 0.169, 0.6012], ["N", 0.1627, 0.6673, 0.5898], ["N", 0.3295, 0.0007, 0.5875], ["N", 0.1679, 0.1704, 0.5865], ["N", 0.3307, 0.5043, 0.5869], ["N", 0.495, 0.8349, 0.5877], ["N", 0.4973, 0.3406, 0.5859], ["N", 0.6693, 0.6747, 0.5871], ["N", 0.8305, 0.0045, 0.5874], ["N", 0.6611, 0.1683, 0.5864], ["N", 0.8326, 0.5076, 0.5869], ["N", 0.002, 0.8406, 0.5867], ["N", 0.9959, 0.3316, 0.5867], ["Ga", 0.1666, 0.6671, 0.5463], ["Ga", 0.3327, 0.9995, 0.5455], ["Ga", 0.1668, 0.167, 0.5449], ["Ga", 0.3328, 0.5008, 0.5452], ["Ga", 0.4989, 0.8332, 0.5457], ["Ga", 0.4993, 0.3342, 0.5444], ["Ga", 0.668, 0.6681, 0.5452], ["Ga", 0.8329, 0.0006, 0.5453], ["Ga", 0.6658, 0.1659, 0.5449], ["Ga", 0.8341, 0.502, 0.5451], ["Ga", 0.0007, 0.8342, 0.5453], ["Ga", 0.9992, 0.3327, 0.5452], ["N", 0.0, 0.5, 0.5315], ["N", 0.1667, 0.8333, 0.5315], ["N", 0.0, 0.0, 0.5315], ["N", 0.1667, 0.3333, 0.5315], ["N", 0.3333, 0.6667, 0.5315], ["N", 0.3333, 0.1667, 0.5315], ["N", 0.5, 0.5, 0.5315], ["N", 0.6667, 0.8333, 0.5315], ["N", 0.5, 0.0, 0.5315], ["N", 0.6667, 0.3333, 0.5315], ["N", 0.8333, 0.6667, 0.5315], ["N", 0.8333, 0.1667, 0.5315], ["Ga", 0.0, 0.5, 0.4896], ["Ga", 0.1667, 0.8333, 0.4896], ["Ga", 0.0, 0.0, 0.4896], ["Ga", 0.1667, 0.3333, 0.4896], ["Ga", 0.3333, 0.6667, 0.4896], ["Ga", 0.3333, 0.1667, 0.4896], ["Ga", 0.5, 0.5, 0.4896], ["Ga", 0.6667, 0.8333, 0.4896], ["Ga", 0.5, 0.0, 0.4896], ["Ga", 0.6667, 0.3333, 0.4896], ["Ga", 0.8333, 0.6667, 0.4896], ["Ga", 0.8333, 0.1667, 0.4896], ["N", 0.1667, 0.6667, 0.4759], ["N", 0.3333, 1.0, 0.4759], ["N", 0.1667, 0.1667, 0.4759], ["N", 0.3333, 0.5, 0.4759], ["N", 0.5, 0.8333, 0.4759], ["N", 0.5, 0.3333, 0.4759], ["N", 0.6667, 0.6667, 0.4759], ["N", 0.8333, 1.0, 0.4759], ["N", 0.6667, 0.1667, 0.4759], ["N", 0.8333, 0.5, 0.4759], ["N", 0.0, 0.8333, 0.4759], ["N", 1.0, 0.3333, 0.4759], ["Ga", 0.1667, 0.6667, 0.434], ["Ga", 0.3333, 1.0, 0.434], ["Ga", 0.1667, 0.1667, 0.434], ["Ga", 0.3333, 0.5, 0.434], ["Ga", 0.5, 0.8333, 0.434], ["Ga", 0.5, 0.3333, 0.434], ["Ga", 0.6667, 0.6667, 0.434], ["Ga", 0.8333, 1.0, 0.434], ["Ga", 0.6667, 0.1667, 0.434], ["Ga", 0.8333, 0.5, 0.434], ["Ga", 0.0, 0.8333, 0.434], ["Ga", 1.0, 0.3333, 0.434], ["N", 0.0, 0.5, 0.4203], ["N", 0.1667, 0.8333, 0.4203], ["N", 0.0, 0.0, 0.4203], ["N", 0.1667, 0.3333, 0.4203], ["N", 0.3333, 0.6667, 0.4203], ["N", 0.3333, 0.1667, 0.4203], ["N", 0.5, 0.5, 0.4203], ["N", 0.6667, 0.8333, 0.4203], ["N", 0.5, 0.0, 0.4203], ["N", 0.6667, 0.3333, 0.4203], ["N", 0.8333, 0.6667, 0.4203], ["N", 0.8333, 0.1667, 0.4203], ["Ga", 0.0, 0.5, 0.3784], ["Ga", 0.1667, 0.8333, 0.3784], ["Ga", 0.0, 0.0, 0.3784], ["Ga", 0.1667, 0.3333, 0.3784], ["Ga", 0.3333, 0.6667, 0.3784], ["Ga", 0.3333, 0.1667, 0.3784], ["Ga", 0.5, 0.5, 0.3784], ["Ga", 0.6667, 0.8333, 0.3784], ["Ga", 0.5, 0.0, 0.3784], ["Ga", 0.6667, 0.3333, 0.3784], ["Ga", 0.8333, 0.6667, 0.3784], ["Ga", 0.8333, 0.1667, 0.3784], ["N", 0.1667, 0.6667, 0.3647], ["N", 0.3333, 1.0, 0.3647], ["N", 0.1667, 0.1667, 0.3647], ["N", 0.3333, 0.5, 0.3647], ["N", 0.5, 0.8333, 0.3647], ["N", 0.5, 0.3333, 0.3647], ["N", 0.6667, 0.6667, 0.3647], ["N", 0.8333, 1.0, 0.3647], ["N", 0.6667, 0.1667, 0.3647], ["N", 0.8333, 0.5, 0.3647], ["N", 0.0, 0.8333, 0.3647], ["N", 1.0, 0.3333, 0.3647], ["H", 0.3333, 1.0, 0.3428], ["H", 0.1667, 0.1667, 0.3428], ["H", 0.3333, 0.5, 0.3428], ["H", 0.5, 0.8333, 0.3428], ["H", 0.6667, 0.6667, 0.3428], ["H", 0.6667, 0.1667, 0.3428], ["H", 0.8333, 0.5, 0.3428], ["H", 0.0, 0.8333, 0.3428], ["H", 1.0, 0.3333, 0.3428], ["Ga", 0.0033, 0.5013, 0.0006], ["Ga", 0.1685, 0.8347, 0.0022], ["Ga", 0.9979, 0.004, 0.9997], ["Ga", 0.1654, 0.3317, 0.0005], ["Ga", 0.3384, 0.6686, 0.9989], ["Ga", 0.3309, 0.1699, 0.0011], ["Ga", 0.5044, 0.5026, 0.9991], ["Ga", 0.6678, 0.8399, 0.0039], ["Ga", 0.5018, 0.0059, 0.0001], ["Ga", 0.67, 0.3361, 0.0003], ["Ga", 0.8392, 0.6686, 0.9974], ["Ga", 0.8315, 0.1673, 0.0007], ["N", 0.1715, 0.6681, 0.0139], ["N", 0.3335, 0.0031, 0.0141], ["N", 0.1648, 0.1669, 0.0149], ["N", 0.3355, 0.4999, 0.0131], ["N", 0.4967, 0.8372, 0.0145], ["N", 0.5017, 0.3357, 0.013], ["N", 0.6729, 0.6701, 0.0129], ["N", 0.8349, 0.0046, 0.0154], ["N", 0.6667, 0.169, 0.0146], ["N", 0.837, 0.5037, 0.0135], ["N", 0.0006, 0.8367, 0.0129], ["N", 0.9991, 0.3339, 0.0136], ["Ga", 0.1679, 0.6666, 0.0557], ["Ga", 0.3338, 0.0006, 0.0558], ["Ga", 0.1661, 0.1664, 0.056], ["Ga", 0.3339, 0.5001, 0.0551], ["Ga", 0.4985, 0.8337, 0.0559], ["Ga", 0.5004, 0.3339, 0.0553], ["Ga", 0.6681, 0.6665, 0.0552], ["Ga", 0.8344, 0.0013, 0.0564], ["Ga", 0.6667, 0.1667, 0.0559], ["Ga", 0.834, 0.501, 0.0553], ["Ga", 0.9993, 0.8337, 0.0552], ["Ga", 0.9998, 0.3332, 0.0556], ["N", 0.0, 0.5, 0.0693], ["N", 0.1667, 0.8333, 0.0693], ["N", 0.0, 0.0, 0.0693], ["N", 0.1667, 0.3333, 0.0693], ["N", 0.3333, 0.6667, 0.0693], ["N", 0.3333, 0.1667, 0.0693], ["N", 0.5, 0.5, 0.0693], ["N", 0.6667, 0.8333, 0.0693], ["N", 0.5, 0.0, 0.0693], ["N", 0.6667, 0.3333, 0.0693], ["N", 0.8333, 0.6667, 0.0693], ["N", 0.8333, 0.1667, 0.0693], ["Ga", 0.0, 0.5, 0.1112], ["Ga", 0.1667, 0.8333, 0.1112], ["Ga", 0.0, 0.0, 0.1112], ["Ga", 0.1667, 0.3333, 0.1112], ["Ga", 0.3333, 0.6667, 0.1112], ["Ga", 0.3333, 0.1667, 0.1112], ["Ga", 0.5, 0.5, 0.1112], ["Ga", 0.6667, 0.8333, 0.1112], ["Ga", 0.5, 0.0, 0.1112], ["Ga", 0.6667, 0.3333, 0.1112], ["Ga", 0.8333, 0.6667, 0.1112], ["Ga", 0.8333, 0.1667, 0.1112], ["N", 0.1667, 0.6667, 0.1249], ["N", 0.3333, 1.0, 0.1249], ["N", 0.1667, 0.1667, 0.1249], ["N", 0.3333, 0.5, 0.1249], ["N", 0.5, 0.8333, 0.1249], ["N", 0.5, 0.3333, 0.1249], ["N", 0.6667, 0.6667, 0.1249], ["N", 0.8333, 1.0, 0.1249], ["N", 0.6667, 0.1667, 0.1249], ["N", 0.8333, 0.5, 0.1249], ["N", 0.0, 0.8333, 0.1249], ["N", 1.0, 0.3333, 0.1249], ["Ga", 0.1667, 0.6667, 0.1669], ["Ga", 0.3333, 1.0, 0.1669], ["Ga", 0.1667, 0.1667, 0.1669], ["Ga", 0.3333, 0.5, 0.1669], ["Ga", 0.5, 0.8333, 0.1669], ["Ga", 0.5, 0.3333, 0.1669], ["Ga", 0.6667, 0.6667, 0.1669], ["Ga", 0.8333, 1.0, 0.1669], ["Ga", 0.6667, 0.1667, 0.1669], ["Ga", 0.8333, 0.5, 0.1669], ["Ga", 0.0, 0.8333, 0.1669], ["Ga", 1.0, 0.3333, 0.1669], ["N", 0.0, 0.5, 0.1806], ["N", 0.1667, 0.8333, 0.1806], ["N", 0.0, 0.0, 0.1806], ["N", 0.1667, 0.3333, 0.1806], ["N", 0.3333, 0.6667, 0.1806], ["N", 0.3333, 0.1667, 0.1806], ["N", 0.5, 0.5, 0.1806], ["N", 0.6667, 0.8333, 0.1806], ["N", 0.5, 0.0, 0.1806], ["N", 0.6667, 0.3333, 0.1806], ["N", 0.8333, 0.6667, 0.1806], ["N", 0.8333, 0.1667, 0.1806], ["Ga", 0.0, 0.5, 0.2225], ["Ga", 0.1667, 0.8333, 0.2225], ["Ga", 0.0, 0.0, 0.2225], ["Ga", 0.1667, 0.3333, 0.2225], ["Ga", 0.3333, 0.6667, 0.2225], ["Ga", 0.3333, 0.1667, 0.2225], ["Ga", 0.5, 0.5, 0.2225], ["Ga", 0.6667, 0.8333, 0.2225], ["Ga", 0.5, 0.0, 0.2225], ["Ga", 0.6667, 0.3333, 0.2225], ["Ga", 0.8333, 0.6667, 0.2225], ["Ga", 0.8333, 0.1667, 0.2225], ["N", 0.1667, 0.6667, 0.2362], ["N", 0.3333, 1.0, 0.2362], ["N", 0.1667, 0.1667, 0.2362], ["N", 0.3333, 0.5, 0.2362], ["N", 0.5, 0.8333, 0.2362], ["N", 0.5, 0.3333, 0.2362], ["N", 0.6667, 0.6667, 0.2362], ["N", 0.8333, 1.0, 0.2362], ["N", 0.6667, 0.1667, 0.2362], ["N", 0.8333, 0.5, 0.2362], ["N", 0.0, 0.8333, 0.2362], ["N", 1.0, 0.3333, 0.2362], ["H", 0.3333, 1.0, 0.258], ["H", 0.1667, 0.1667, 0.258], ["H", 0.3333, 0.5, 0.258], ["H", 0.5, 0.8333, 0.258], ["H", 0.6667, 0.6667, 0.258], ["H", 0.6667, 0.1667, 0.258], ["H", 0.8333, 0.5, 0.258], ["H", 0.0, 0.8333, 0.258], ["H", 1.0, 0.3333, 0.258], ["O", 0.5165, 0.5311, 0.6389], ["O", 0.7861, 0.5997, 0.7261], ["O", 0.1771, 0.0187, 0.9207], ["O", 0.9969, 0.4405, 0.8465], ["O", 0.0063, 0.9167, 0.777], ["Ti", 0.3805, 0.0569, 0.8308], ["O", 0.3328, 0.9228, 0.911], ["Ti", 0.2374, 0.2356, 0.8405], ["O", 0.6529, 0.1729, 0.6841], ["O", 0.0708, 0.6297, 0.9059], ["O", 0.3979, 0.2287, 0.8215], ["O", 0.5483, 0.2094, 0.9099], ["Ti", 0.1162, 0.63, 0.8617], ["Ti", 0.7941, 0.0005, 0.9391], ["O", 0.8308, 0.9717, 0.8048], ["O", 0.4745, 0.9968, 0.6414], ["O", 0.4137, 0.764, 0.7592], ["Ti", 0.6015, 0.5167, 0.7191], ["O", 0.7611, 0.582, 0.8141], ["O", 0.8765, 0.4358, 0.6882], ["O", 0.801, 0.8944, 0.8658], ["O", 0.0666, 0.6273, 0.721], ["Ti", 0.7763, 0.3196, 0.658], ["O", 0.6544, 0.3499, 0.637], ["O", 0.9591, 0.3592, 0.7352], ["O", 0.9859, 0.2592, 0.7846], ["O", 0.1922, 0.9343, 0.8162], ["O", 0.536, 0.5301, 0.9595], ["O", 0.4602, 0.0128, 0.803], ["O", 0.2617, 0.1011, 0.8646], ["Ti", 0.824, 0.4825, 0.8312], ["Ti", 0.8948, 0.0873, 0.874], ["Ti", 0.0766, 0.4434, 0.81], ["O", 0.2207, 0.3425, 0.7476], ["Pr", 0.3846, 0.3536, 0.777], ["O", 0.1687, 0.0443, 0.6772], ["O", 0.3764, 0.0099, 0.6951], ["Pr", 0.1278, 0.514, 0.6777], ["O", 0.0588, 0.171, 0.8554], ["O", 0.5098, 0.5771, 0.748], ["Ti", 0.6758, 0.2055, 0.9381], ["O", 0.341, 0.3312, 0.6799], ["Ti", 0.1668, 0.2118, 0.6668], ["O", 0.4907, 0.0463, 0.9611], ["Ti", 0.4943, 0.3741, 0.6579], ["O", 0.1614, 0.8565, 0.6434], ["Ti", 0.1931, 0.9421, 0.8857], ["O", 0.5433, 0.6266, 0.6944], ["O", 0.004, 0.0288, 0.6395], ["Ti", 0.8252, 0.942, 0.7164], ["Ti", 0.3367, 0.5646, 0.8441], ["O", 0.9548, 0.4441, 0.6389], ["Ti", 0.4828, 0.7023, 0.7284], ["O", 0.9556, 0.0794, 0.7422], ["Ti", 0.8805, 0.5011, 0.7236], ["O", 0.8876, 0.6666, 0.9585], ["O", 0.6943, 0.3394, 0.9615], ["Ti", 0.5087, 0.7053, 0.6618], ["O", 0.8623, 0.3928, 0.801], ["O", 0.253, 0.3032, 0.9133], ["O", 0.7964, 0.1468, 0.9614], ["O", 0.7473, 0.8059, 0.9256], ["Pr", 0.5834, 0.9015, 0.7931], ["O", 0.9542, 0.1031, 0.9122], ["O", 0.7047, 0.6028, 0.8843], ["O", 0.3367, 0.6478, 0.6435], ["Ti", 0.2136, 0.675, 0.7487], ["Ti", 0.6374, 0.016, 0.6676], ["O", 0.264, 0.5936, 0.8778], ["Pr", 0.2071, 0.49, 0.9257], ["O", 0.1839, 0.83, 0.9613], ["O", 0.3673, 0.1876, 0.6393], ["O", 0.0027, 0.8437, 0.8819], ["O", 0.7831, 0.031, 0.6907], ["O", 0.777, 0.1611, 0.64], ["Ti", 0.0593, 0.2704, 0.7323], ["O", 0.7453, 0.3592, 0.7473], ["O", 0.121, 0.551, 0.7766], ["Ti", 0.6757, 0.2191, 0.8781], ["O", 0.3658, 0.4097, 0.858], ["Ti", 0.3197, 0.014, 0.6612], ["O", 0.3711, 0.6595, 0.9598], ["O", 0.1645, 0.3274, 0.639], ["O", 0.1485, 0.1552, 0.8041], ["O", 0.0458, 0.5273, 0.9612], ["Ti", 0.0328, 0.6628, 0.9425], ["Pr", 0.4974, 0.4018, 0.8974], ["Ti", 0.1456, 0.1625, 0.9382], ["O", 0.2964, 0.1515, 0.962], ["O", 0.6653, 0.0035, 0.9148], ["O", 0.9738, 0.6517, 0.8446], ["O", 0.2915, 0.615, 0.7162], ["Pr", 0.5159, 0.1469, 0.7334], ["O", 0.6435, 0.8476, 0.6403], ["Pr", 0.4734, 0.8577, 0.8823], ["O", 0.7771, 0.1416, 0.8607], ["Ti", 0.5487, 0.6861, 0.9444], ["O", 0.4693, 0.6274, 0.9102], ["O", 0.0788, 0.272, 0.6927], ["Ti", 0.9935, 0.8814, 0.6605], ["Ti", 0.9819, 0.0813, 0.7847], ["O", 0.5133, 0.8398, 0.6861], ["O", 0.5115, 0.3523, 0.7379], ["O", 0.2141, 0.8347, 0.7578], ["Ti", 0.1913, 0.9616, 0.7774], ["O", 0.2313, 0.4114, 0.8164], ["O", 0.9767, 0.0264, 0.9612], ["Ti", 0.3186, 0.9998, 0.9436], ["O", 0.8734, 0.7303, 0.6395], ["O", 0.652, 0.8616, 0.9654], ["Pr", 0.9224, 0.8165, 0.8248], ["O", 0.6877, 0.1101, 0.7654], ["O", 0.8021, 0.2866, 0.9092], ["Ti", 0.8322, 0.2831, 0.7684], ["O", 0.3235, 0.1228, 0.7618], ["O", 0.507, 0.0653, 0.8603], ["O", 0.4908, 0.7291, 0.8383], ["O", 0.1546, 0.3121, 0.9614], ["O", 0.67, 0.8501, 0.7379], ["O", 0.8976, 0.8584, 0.6938], ["O", 0.6915, 0.3659, 0.8585], ["Ti", 0.8149, 0.7763, 0.8928], ["O", 0.2423, 0.8284, 0.8628], ["O", 0.6114, 0.4168, 0.6865], ["O", 0.2153, 0.624, 0.8271]]}, "structure_after_r2scan": {"lattice_angstrom": [[9.567, 5.524, 0.0], [-9.567, 5.524, 0.0], [0.0, 0.0, 46.696]], "sites_fractional": [["Ga", 0.9921, 0.4921, 0.601], ["Ga", 0.1633, 0.833, 0.6019], ["Ga", 1.0, 0.0034, 0.6], ["Ga", 0.165, 0.3322, 0.6009], ["Ga", 0.332, 0.664, 0.6034], ["Ga", 0.3355, 0.1681, 0.5992], ["Ga", 0.501, 0.5055, 0.5992], ["Ga", 0.665, 0.8344, 0.6004], ["Ga", 0.497, 0.9994, 0.6016], ["Ga", 0.6641, 0.3348, 0.5974], ["Ga", 0.8366, 0.6723, 0.6013], ["Ga", 0.8286, 0.1659, 0.6007], ["N", 0.1637, 0.6638, 0.5897], ["N", 0.3307, 0.9982, 0.5872], ["N", 0.1686, 0.1681, 0.5868], ["N", 0.3313, 0.5007, 0.5872], ["N", 0.4953, 0.8313, 0.5877], ["N", 0.4981, 0.3372, 0.5859], ["N", 0.6694, 0.6708, 0.5869], ["N", 0.8311, 0.0008, 0.5874], ["N", 0.6621, 0.1654, 0.5862], ["N", 0.8329, 0.504, 0.5867], ["N", 0.0028, 0.8379, 0.5864], ["N", 0.9973, 0.3288, 0.5866], ["Ga", 0.1668, 0.6665, 0.5464], ["Ga", 0.3329, 0.9993, 0.5455], ["Ga", 0.1669, 0.1671, 0.5452], ["Ga", 0.3327, 0.5003, 0.5455], ["Ga", 0.4988, 0.8328, 0.5458], ["Ga", 0.4994, 0.3339, 0.5445], ["Ga", 0.6678, 0.6676, 0.5452], ["Ga", 0.833, 0.0002, 0.5454], ["Ga", 0.6658, 0.1656, 0.5449], ["Ga", 0.8341, 0.5016, 0.5451], ["Ga", 0.0008, 0.8341, 0.5452], ["Ga", 0.9996, 0.3324, 0.5452], ["N", 0.0, 0.5, 0.5315], ["N", 0.1667, 0.8333, 0.5315], ["N", 0.0, 0.0, 0.5315], ["N", 0.1667, 0.3333, 0.5315], ["N", 0.3333, 0.6667, 0.5315], ["N", 0.3333, 0.1667, 0.5315], ["N", 0.5, 0.5, 0.5315], ["N", 0.6667, 0.8333, 0.5315], ["N", 0.5, 0.0, 0.5315], ["N", 0.6667, 0.3333, 0.5315], ["N", 0.8333, 0.6667, 0.5315], ["N", 0.8333, 0.1667, 0.5315], ["Ga", 0.0, 0.5, 0.4896], ["Ga", 0.1667, 0.8333, 0.4896], ["Ga", 0.0, 0.0, 0.4896], ["Ga", 0.1667, 0.3333, 0.4896], ["Ga", 0.3333, 0.6667, 0.4896], ["Ga", 0.3333, 0.1667, 0.4896], ["Ga", 0.5, 0.5, 0.4896], ["Ga", 0.6667, 0.8333, 0.4896], ["Ga", 0.5, 0.0, 0.4896], ["Ga", 0.6667, 0.3333, 0.4896], ["Ga", 0.8333, 0.6667, 0.4896], ["Ga", 0.8333, 0.1667, 0.4896], ["N", 0.1667, 0.6667, 0.4759], ["N", 0.3333, 1.0, 0.4759], ["N", 0.1667, 0.1667, 0.4759], ["N", 0.3333, 0.5, 0.4759], ["N", 0.5, 0.8333, 0.4759], ["N", 0.5, 0.3333, 0.4759], ["N", 0.6667, 0.6667, 0.4759], ["N", 0.8333, 1.0, 0.4759], ["N", 0.6667, 0.1667, 0.4759], ["N", 0.8333, 0.5, 0.4759], ["N", 0.0, 0.8333, 0.4759], ["N", 1.0, 0.3333, 0.4759], ["Ga", 0.1667, 0.6667, 0.434], ["Ga", 0.3333, 1.0, 0.434], ["Ga", 0.1667, 0.1667, 0.434], ["Ga", 0.3333, 0.5, 0.434], ["Ga", 0.5, 0.8333, 0.434], ["Ga", 0.5, 0.3333, 0.434], ["Ga", 0.6667, 0.6667, 0.434], ["Ga", 0.8333, 1.0, 0.434], ["Ga", 0.6667, 0.1667, 0.434], ["Ga", 0.8333, 0.5, 0.434], ["Ga", 0.0, 0.8333, 0.434], ["Ga", 1.0, 0.3333, 0.434], ["N", 0.0, 0.5, 0.4203], ["N", 0.1667, 0.8333, 0.4203], ["N", 0.0, 0.0, 0.4203], ["N", 0.1667, 0.3333, 0.4203], ["N", 0.3333, 0.6667, 0.4203], ["N", 0.3333, 0.1667, 0.4203], ["N", 0.5, 0.5, 0.4203], ["N", 0.6667, 0.8333, 0.4203], ["N", 0.5, 0.0, 0.4203], ["N", 0.6667, 0.3333, 0.4203], ["N", 0.8333, 0.6667, 0.4203], ["N", 0.8333, 0.1667, 0.4203], ["Ga", 0.0, 0.5, 0.3784], ["Ga", 0.1667, 0.8333, 0.3784], ["Ga", 0.0, 0.0, 0.3784], ["Ga", 0.1667, 0.3333, 0.3784], ["Ga", 0.3333, 0.6667, 0.3784], ["Ga", 0.3333, 0.1667, 0.3784], ["Ga", 0.5, 0.5, 0.3784], ["Ga", 0.6667, 0.8333, 0.3784], ["Ga", 0.5, 0.0, 0.3784], ["Ga", 0.6667, 0.3333, 0.3784], ["Ga", 0.8333, 0.6667, 0.3784], ["Ga", 0.8333, 0.1667, 0.3784], ["N", 0.1667, 0.6667, 0.3647], ["N", 0.3333, 1.0, 0.3647], ["N", 0.1667, 0.1667, 0.3647], ["N", 0.3333, 0.5, 0.3647], ["N", 0.5, 0.8333, 0.3647], ["N", 0.5, 0.3333, 0.3647], ["N", 0.6667, 0.6667, 0.3647], ["N", 0.8333, 1.0, 0.3647], ["N", 0.6667, 0.1667, 0.3647], ["N", 0.8333, 0.5, 0.3647], ["N", 0.0, 0.8333, 0.3647], ["N", 1.0, 0.3333, 0.3647], ["H", 0.3333, 1.0, 0.3428], ["H", 0.1667, 0.1667, 0.3428], ["H", 0.3333, 0.5, 0.3428], ["H", 0.5, 0.8333, 0.3428], ["H", 0.6667, 0.6667, 0.3428], ["H", 0.6667, 0.1667, 0.3428], ["H", 0.8333, 0.5, 0.3428], ["H", 0.0, 0.8333, 0.3428], ["H", 1.0, 0.3333, 0.3428], ["Ga", 0.0055, 0.5046, 0.9982], ["Ga", 0.1686, 0.8353, 0.9997], ["Ga", 0.9986, 0.0036, 0.9984], ["Ga", 0.1661, 0.3327, 0.0011], ["Ga", 0.3394, 0.668, 0.9989], ["Ga", 0.3305, 0.1677, 0.0023], ["Ga", 0.5046, 0.5005, 0.9998], ["Ga", 0.6698, 0.8372, 0.0034], ["Ga", 0.5006, 0.0037, 0.0011], ["Ga", 0.6724, 0.3348, 0.0002], ["Ga", 0.8399, 0.6681, 0.9971], ["Ga", 0.8307, 0.1654, 0.9989], ["N", 0.1729, 0.6695, 0.0131], ["N", 0.3324, 0.0009, 0.0144], ["N", 0.1637, 0.1662, 0.015], ["N", 0.3368, 0.5002, 0.0135], ["N", 0.4998, 0.8359, 0.0141], ["N", 0.5033, 0.3339, 0.0131], ["N", 0.6731, 0.6676, 0.0133], ["N", 0.8363, 0.0047, 0.0145], ["N", 0.6682, 0.1674, 0.0145], ["N", 0.8388, 0.5037, 0.013], ["N", 0.0011, 0.837, 0.0123], ["N", 0.9976, 0.3346, 0.0125], ["Ga", 0.1677, 0.667, 0.055], ["Ga", 0.3328, 0.9995, 0.0559], ["Ga", 0.1654, 0.166, 0.056], ["Ga", 0.3339, 0.5002, 0.0553], ["Ga", 0.499, 0.8335, 0.0558], ["Ga", 0.5008, 0.3337, 0.0554], ["Ga", 0.6683, 0.6662, 0.0553], ["Ga", 0.8349, 0.0018, 0.0558], ["Ga", 0.6673, 0.1668, 0.0558], ["Ga", 0.8348, 0.5013, 0.0549], ["Ga", 0.9997, 0.834, 0.0546], ["Ga", 0.9989, 0.3336, 0.0549], ["N", 0.0, 0.5, 0.0693], ["N", 0.1667, 0.8333, 0.0693], ["N", 0.0, 0.0, 0.0693], ["N", 0.1667, 0.3333, 0.0693], ["N", 0.3333, 0.6667, 0.0693], ["N", 0.3333, 0.1667, 0.0693], ["N", 0.5, 0.5, 0.0693], ["N", 0.6667, 0.8333, 0.0693], ["N", 0.5, 0.0, 0.0693], ["N", 0.6667, 0.3333, 0.0693], ["N", 0.8333, 0.6667, 0.0693], ["N", 0.8333, 0.1667, 0.0693], ["Ga", 0.0, 0.5, 0.1112], ["Ga", 0.1667, 0.8333, 0.1112], ["Ga", 0.0, 0.0, 0.1112], ["Ga", 0.1667, 0.3333, 0.1112], ["Ga", 0.3333, 0.6667, 0.1112], ["Ga", 0.3333, 0.1667, 0.1112], ["Ga", 0.5, 0.5, 0.1112], ["Ga", 0.6667, 0.8333, 0.1112], ["Ga", 0.5, 0.0, 0.1112], ["Ga", 0.6667, 0.3333, 0.1112], ["Ga", 0.8333, 0.6667, 0.1112], ["Ga", 0.8333, 0.1667, 0.1112], ["N", 0.1667, 0.6667, 0.1249], ["N", 0.3333, 1.0, 0.1249], ["N", 0.1667, 0.1667, 0.1249], ["N", 0.3333, 0.5, 0.1249], ["N", 0.5, 0.8333, 0.1249], ["N", 0.5, 0.3333, 0.1249], ["N", 0.6667, 0.6667, 0.1249], ["N", 0.8333, 1.0, 0.1249], ["N", 0.6667, 0.1667, 0.1249], ["N", 0.8333, 0.5, 0.1249], ["N", 0.0, 0.8333, 0.1249], ["N", 1.0, 0.3333, 0.1249], ["Ga", 0.1667, 0.6667, 0.1669], ["Ga", 0.3333, 1.0, 0.1669], ["Ga", 0.1667, 0.1667, 0.1669], ["Ga", 0.3333, 0.5, 0.1669], ["Ga", 0.5, 0.8333, 0.1669], ["Ga", 0.5, 0.3333, 0.1669], ["Ga", 0.6667, 0.6667, 0.1669], ["Ga", 0.8333, 1.0, 0.1669], ["Ga", 0.6667, 0.1667, 0.1669], ["Ga", 0.8333, 0.5, 0.1669], ["Ga", 0.0, 0.8333, 0.1669], ["Ga", 1.0, 0.3333, 0.1669], ["N", 0.0, 0.5, 0.1806], ["N", 0.1667, 0.8333, 0.1806], ["N", 0.0, 0.0, 0.1806], ["N", 0.1667, 0.3333, 0.1806], ["N", 0.3333, 0.6667, 0.1806], ["N", 0.3333, 0.1667, 0.1806], ["N", 0.5, 0.5, 0.1806], ["N", 0.6667, 0.8333, 0.1806], ["N", 0.5, 0.0, 0.1806], ["N", 0.6667, 0.3333, 0.1806], ["N", 0.8333, 0.6667, 0.1806], ["N", 0.8333, 0.1667, 0.1806], ["Ga", 0.0, 0.5, 0.2225], ["Ga", 0.1667, 0.8333, 0.2225], ["Ga", 0.0, 0.0, 0.2225], ["Ga", 0.1667, 0.3333, 0.2225], ["Ga", 0.3333, 0.6667, 0.2225], ["Ga", 0.3333, 0.1667, 0.2225], ["Ga", 0.5, 0.5, 0.2225], ["Ga", 0.6667, 0.8333, 0.2225], ["Ga", 0.5, 0.0, 0.2225], ["Ga", 0.6667, 0.3333, 0.2225], ["Ga", 0.8333, 0.6667, 0.2225], ["Ga", 0.8333, 0.1667, 0.2225], ["N", 0.1667, 0.6667, 0.2362], ["N", 0.3333, 1.0, 0.2362], ["N", 0.1667, 0.1667, 0.2362], ["N", 0.3333, 0.5, 0.2362], ["N", 0.5, 0.8333, 0.2362], ["N", 0.5, 0.3333, 0.2362], ["N", 0.6667, 0.6667, 0.2362], ["N", 0.8333, 1.0, 0.2362], ["N", 0.6667, 0.1667, 0.2362], ["N", 0.8333, 0.5, 0.2362], ["N", 0.0, 0.8333, 0.2362], ["N", 1.0, 0.3333, 0.2362], ["H", 0.3333, 1.0, 0.258], ["H", 0.1667, 0.1667, 0.258], ["H", 0.3333, 0.5, 0.258], ["H", 0.5, 0.8333, 0.258], ["H", 0.6667, 0.6667, 0.258], ["H", 0.6667, 0.1667, 0.258], ["H", 0.8333, 0.5, 0.258], ["H", 0.0, 0.8333, 0.258], ["H", 1.0, 0.3333, 0.258], ["O", 0.5184, 0.523, 0.639], ["O", 0.7936, 0.5764, 0.727], ["O", 0.2034, 0.0446, 0.9169], ["O", 0.0046, 0.4318, 0.8456], ["O", 0.0095, 0.8939, 0.7709], ["Ti", 0.3491, 0.006, 0.8327], ["O", 0.3172, 0.8966, 0.9116], ["Ti", 0.2269, 0.2044, 0.8393], ["O", 0.6593, 0.1578, 0.6843], ["O", 0.0796, 0.6012, 0.9032], ["O", 0.3792, 0.186, 0.823], ["O", 0.4914, 0.1871, 0.9217], ["Ti", 0.1132, 0.6097, 0.8631], ["Ti", 0.7752, 0.9829, 0.9354], ["O", 0.8323, 0.9424, 0.8028], ["O", 0.476, 0.9895, 0.641], ["O", 0.4273, 0.7509, 0.7576], ["Ti", 0.6104, 0.4984, 0.7197], ["O", 0.7855, 0.5618, 0.8081], ["O", 0.8803, 0.4161, 0.6879], ["O", 0.8501, 0.8573, 0.8617], ["O", 0.0777, 0.6083, 0.7184], ["Ti", 0.7753, 0.3068, 0.6578], ["O", 0.6531, 0.3382, 0.6368], ["O", 0.9631, 0.3455, 0.7345], ["O", 0.99, 0.2288, 0.778], ["O", 0.1867, 0.8909, 0.8094], ["O", 0.5344, 0.5191, 0.9601], ["O", 0.4662, 0.9666, 0.8152], ["O", 0.1985, 0.0367, 0.8594], ["Ti", 0.8449, 0.4681, 0.8289], ["Ti", 0.8872, 0.0419, 0.8679], ["Ti", 0.0995, 0.4417, 0.8071], ["O", 0.2338, 0.3281, 0.7465], ["Pr", 0.3888, 0.3284, 0.7773], ["O", 0.172, 0.0355, 0.6776], ["O", 0.3803, 0.0003, 0.6944], ["Pr", 0.1286, 0.4862, 0.676], ["O", 0.0467, 0.1661, 0.852], ["O", 0.5209, 0.5601, 0.7489], ["Ti", 0.6564, 0.1833, 0.9391], ["O", 0.3438, 0.3233, 0.68], ["Ti", 0.1686, 0.1992, 0.6671], ["O", 0.4906, 0.0337, 0.9623], ["Ti", 0.4964, 0.3654, 0.6582], ["O", 0.1641, 0.8509, 0.6424], ["Ti", 0.182, 0.9139, 0.8887], ["O", 0.5568, 0.6153, 0.6943], ["O", 0.0097, 0.0206, 0.6395], ["Ti", 0.8358, 0.9242, 0.7142], ["Ti", 0.3421, 0.5435, 0.8437], ["O", 0.9542, 0.4376, 0.6386], ["Ti", 0.4982, 0.6853, 0.7283], ["O", 0.9694, 0.0607, 0.7385], ["Ti", 0.8916, 0.4811, 0.7234], ["O", 0.8848, 0.6636, 0.9581], ["O", 0.7003, 0.3269, 0.9617], ["Ti", 0.5094, 0.692, 0.6622], ["O", 0.8925, 0.3809, 0.7987], ["O", 0.2308, 0.2966, 0.9129], ["O", 0.7899, 0.1341, 0.9594], ["O", 0.7211, 0.7901, 0.9185], ["Pr", 0.5886, 0.8746, 0.7934], ["O", 0.9136, 0.067, 0.9061], ["O", 0.6997, 0.5644, 0.8876], ["O", 0.3368, 0.6376, 0.6438], ["Ti", 0.2308, 0.6619, 0.7443], ["Ti", 0.6449, 0.0018, 0.6673], ["O", 0.2772, 0.5891, 0.8766], ["Pr", 0.2049, 0.4924, 0.9259], ["O", 0.1738, 0.8342, 0.9597], ["O", 0.3671, 0.181, 0.6391], ["O", 0.0038, 0.7911, 0.9013], ["O", 0.7933, 0.0129, 0.688], ["O", 0.7794, 0.1522, 0.6394], ["Ti", 0.0667, 0.2569, 0.7341], ["O", 0.7482, 0.3343, 0.7463], ["O", 0.1448, 0.5398, 0.7733], ["Ti", 0.6724, 0.1824, 0.8693], ["O", 0.3574, 0.3794, 0.8578], ["Ti", 0.3252, 0.0065, 0.6607], ["O", 0.3752, 0.6577, 0.9599], ["O", 0.1623, 0.322, 0.6399], ["O", 0.1421, 0.1252, 0.8023], ["O", 0.0486, 0.54, 0.9591], ["Ti", 0.0339, 0.6801, 0.9396], ["Pr", 0.4751, 0.3858, 0.901], ["Ti", 0.1551, 0.1645, 0.9411], ["O", 0.2943, 0.1515, 0.9634], ["O", 0.6288, 0.9766, 0.9175], ["O", 0.9699, 0.6394, 0.8485], ["O", 0.3071, 0.6003, 0.714], ["Pr", 0.5267, 0.1315, 0.7323], ["O", 0.6415, 0.8347, 0.64], ["Pr", 0.4674, 0.8466, 0.879], ["O", 0.7284, 0.0537, 0.8581], ["Ti", 0.5414, 0.6707, 0.944], ["O", 0.4567, 0.5928, 0.911], ["O", 0.0832, 0.2594, 0.6933], ["Ti", 0.0005, 0.8701, 0.6596], ["Ti", 0.9822, 0.0523, 0.7814], ["O", 0.5206, 0.8302, 0.6861], ["O", 0.5184, 0.3339, 0.7381], ["O", 0.2387, 0.8293, 0.7506], ["Ti", 0.1944, 0.9369, 0.7717], ["O", 0.2407, 0.3935, 0.8139], ["O", 0.9841, 0.0283, 0.9591], ["Ti", 0.3474, 0.0322, 0.9387], ["O", 0.8756, 0.7216, 0.6388], ["O", 0.6697, 0.8414, 0.9645], ["Pr", 0.933, 0.7921, 0.8183], ["O", 0.678, 0.088, 0.767], ["O", 0.7449, 0.2523, 0.9042], ["Ti", 0.8338, 0.2594, 0.7675], ["O", 0.3402, 0.1045, 0.7629], ["O", 0.4857, 0.0663, 0.8677], ["O", 0.4998, 0.7043, 0.8379], ["O", 0.1602, 0.3168, 0.9623], ["O", 0.6837, 0.8346, 0.7366], ["O", 0.9063, 0.8353, 0.6934], ["O", 0.6977, 0.3288, 0.8481], ["Ti", 0.8138, 0.739, 0.8939], ["O", 0.246, 0.8217, 0.8606], ["O", 0.614, 0.3979, 0.6865], ["O", 0.2245, 0.6072, 0.8258]]}, "definitions": "The barrier for holes is the channel's valence edge less the insulator's, and that for electrons is the insulator's conduction edge less the channel's. By our own rule, the glass's valence edge passes over one filled level for every 20 anions, which in oxides usually puts it 0.2 to 0.7 eV under the highest, and with nitrogen can put it further. Its conduction edge passes over up to as many empty levels that are spread over fewer than ten atoms.", "run_times": ["r²SCAN and HSE06 on the channel's crystal in our DFT code (4 atoms): 11 s on 16 vCPUs (Intel Xeon).", "melt, quench and vibrations of the glass with PET-MAD, 6 runs (116 atoms): 2,429 to 2,901 s each on 4 vCPUs (AMD EPYC).", "r²SCAN relaxation of the glass in our DFT code, 6 runs (116 atoms): 364 to 1,298 s each on 16 vCPUs (Intel Xeon).", "levels of the glass in our DFT code, once with HSE06 and twice with dielectric-dependent PBE0, 6 runs (116 atoms): 643 to 965 s each on 16 vCPUs (Intel Xeon).", "melt and quench of the insulator on the channel with PET-MAD, 10 runs (293 atoms): 763 to 1,952 s each on 16 vCPUs (AMD EPYC, Intel Xeon).", "r²SCAN relaxation of the stack in our DFT code, 10 runs (383 atoms): 670 to 1,276 s each on 16 vCPUs (Intel Xeon)."]}